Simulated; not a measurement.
{"formula": "Fe6Ni5Zn", "space_group": "Cmmm", "property": "orbital make-up of the electronic states", "method": {"name": "r²SCAN, with Löwdin's projections of the states", "program": "our DFT code", "known_error": "In our tests on 61 crystals, our DFT code and VASP agreed within 0.05 eV on a centre and 1 point on a share nine times in ten, but another choice of orbitals often changes a share by 10 to 60% of itself, and typically moves a centre by 0.1 eV, or by 0.3 for an early metal's d and 0.7 for a metal's p."}, "notes": ["Our DFT code projects the states on free atoms' orbitals, made orthogonal by Löwdin's method, and our own script averages over energy, so counts and shares are approximate.", "A shell's centre is the mean energy of the middle 80% of its filled states, over all its element's atoms, and its marks are the means around their 10% and 90% points. Its count includes its share of the bonds, so a formally empty shell has one too.", "In our tests against measurement (in arXiv:1505.05245 and arXiv:2007.11150), r²SCAN put the d states of Zn and Cd 1.6 to 3.2 eV too high.", "Energies are from the Fermi level, and states are counted down to −12 eV, or −17 for Zn 3d. A shell may have gaps between its marks, so its centre is a mean and needn't be a level. Weight in a distant band can pull a mark far out, and the centre too.", "Densities of states are of both spins, and are converged to about 5%, except beside narrow peaks and in dips. Those at the Fermi level are averaged over about 0.1 eV, so beside a steep edge they take in its tail.", "The rest of the states lies in shells that aren't named, such as most elements' outer s, or in no orbital, as between the atoms. Most metals' empty p shells aren't projected on, so their neighbours' counts and shares take in part of that weight.", "The remaining notes are on the crystal's structure and ground state.", "r²SCAN puts the magnetic metals Cr, Fe and Co too low in energy beside many of their compounds, so one that has been made can seem unstable, most of all where that element is among its competing phases.", "r²SCAN can give a metal moments that are too large, or that the real one lacks, and can choose the wrong order."], "values": {"filled_shells": {"Fe 3d": {"electrons_per_atom": 6.7, "centre_eV": -2.97, "lower_mark_eV": -5.0, "upper_mark_eV": -0.9}, "Ni 3d": {"electrons_per_atom": 8.8, "centre_eV": -2.4, "lower_mark_eV": -4.3, "upper_mark_eV": -1.1}, "Zn 3d": {"electrons_per_atom": 9.9, "centre_eV": -7.68, "lower_mark_eV": -7.8, "upper_mark_eV": -7.1}}, "states_at_the_fermi_level_per_eV_per_atom": 0.6, "mean_states_per_eV_per_atom_in_ranges_from_the_fermi_level": {"−1.5 to 0 eV": 1.14, "−0.3 to 0 eV": 0.57, "0 to 0.3 eV": 0.57, "0 to 1.5 eV": 0.71}, "shares_at_the_fermi_level_percent": {"Fe 3d": 51, "Ni 3d": 30, "the rest": 19}, "states_at_the_fermi_level_per_eV_per_atom_of_its_element": {"Fe 3d": 0.61, "Ni 3d": 0.44, "Zn 3d": 0.024}}, "structure": {"cell": {"a": 3.555, "b": 10.603, "c": 7.25}, "sites": [["Fe", "4k", 0, 0, 0.2422], ["Fe", "8n", 0, 0.3315, 0.2445], ["Ni", "2b", 0.5, 0, 0], ["Ni", "4i", 0, 0.1665, 0], ["Ni", "4j", 0, 0.1678, 0.5], ["Zn", "2c", 0.5, 0, 0.5]], "relaxed_in": "r²SCAN", "starting_structure": "a calculated one from the Alexandria database"}, "ground_state": {"method": "r²SCAN", "program": "our DFT code", "energy_above_hull_meV_per_atom": 35, "magnetic_order": "ferromagnetic"}, "notes_on_the_results": {"notes": ["Within 1.5 eV of the Fermi level the density of states, per eV and atom and averaged over about 0.1 eV, is highest (2.52) at −1.45 eV. Within 1.5 eV of the Fermi level it is lowest (0.50) at +0.30 eV."]}, "run_times": {"this_property": ["Our DFT code, r²SCAN single point with density of states (12 atoms, 605 k-points, 3,249-point k-mesh for the density of states, spin-polarised): 3.1 min on 16 vCPUs (Intel Xeon)."]}}